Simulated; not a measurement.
{"series": "the reactions of one O vacancy (at O257, a vacancy of O) in a stack of monoclinic HfO₂(001) on amorphous SiO₂, by the reagent", "what_changes": "the reagent", "about": "These values are gathered from the members' own records, and the series may have further members that aren't given here. A pair of members is compared in the methods that have both. The methods disagree on it if two put it in opposite orders, each by more than any stated margin, and it's otherwise too close to tell if one is within that margin. Signs are counted likewise. A percentage is null where the mean size is within the margin. Agreement between methods doesn't show that they're right.", "quantities": [{"quantity": "the barrier from the start, in eV", "methods_and_checks": [{"for": ["H that leaves"], "about": "Plane-wave PAW DFT, with waves that fade out about a cutoff of 510 eV and end at 561, the one k-point (¼, ¼, ¼) and 0.01 eV of Gaussian smearing. A learned potential proposed each route, and r²SCAN and HSE06 each relaxed its ends and its elastic band, unless a member's note says otherwise. The other hybrids are single points on HSE06's path, and the other functionals on r²SCAN's. Each member has its own lowest route, so the partner atoms can differ, as well as what the series changes. A route has a start and an end. Each is this route's own local minimum, with the reactants or the products side by side, and their lowest form can lie well under it. Against 10 measured activation energies of H₂'s reaction with dangling bonds and of the H's loss, with zero-point terms, HSE06 was 0.35 eV off on average (16% of their size). That missed our marks, but beat predicting no change between like cases. The others' mean misses were: HISS 0.36 eV (17%), r²SCAN 0.39 eV (18%). At the Si and Ge of a channel, its barriers counted from H₂ in the gas were on average 0.33 eV too low (21%), and its energies to free an H atom 0.48 eV too high (18%). Some of the measured barriers count from H₂ dissolved in the oxide, which could move that first error by 0.1 eV (6%) either way. Those are all in Si, SiGe, SiC or SiO₂, and no other material's, passivant's or step's energy was checked."}, {"for": ["HCl", "HF", "H₂", "H₂O", "NH₃", "an H atom"], "about": "Plane-wave PAW DFT, with waves that fade out about a cutoff of 510 eV and end at 561, the one k-point (¼, ¼, ¼) and 0.01 eV of Gaussian smearing. A learned potential proposed each route, and r²SCAN and HSE06 each relaxed its ends and its elastic band, unless a member's note says otherwise. The other hybrids are single points on HSE06's path, and the other functionals on r²SCAN's. Each member has its own lowest route, so the partner atoms can differ, as well as what the series changes. A route has a start and an end. Each is this route's own local minimum, with the reactants or the products side by side, and their lowest form can lie well under it. A site alone was relaxed once from the clean stack's structure, with no search for lower forms. Against 10 measured activation energies of H₂'s reaction with dangling bonds and of the H's loss, with zero-point terms, HSE06 was 0.35 eV off on average (16% of their size). That missed our marks, but beat predicting no change between like cases. The others' mean misses were: HISS 0.36 eV (17%), r²SCAN 0.39 eV (18%). At the Si and Ge of a channel, its barriers counted from H₂ in the gas were on average 0.33 eV too low (21%), and its energies to free an H atom 0.48 eV too high (18%). Some of the measured barriers count from H₂ dissolved in the oxide, which could move that first error by 0.1 eV (6%) either way. Those are all in Si, SiGe, SiC or SiO₂, and no other material's, passivant's or step's energy was checked."}], "members": [{"member": "H that leaves", "note": "The step is Si–H–Si → Si–Si + H on a nearby anion, in a cell of charge +1.", "HSE06": 2.0, "HISS": 2.25, "r²SCAN": 2.03}, {"member": "HCl", "note": "The step is Si–Si + HCl → Si–Cl + H–Si. In r²SCAN another route's start, with the reactants placed otherwise, lies 0.07 eV under this one's, so the barrier from there is that much higher.", "HSE06": 1.35, "HISS": 1.43, "r²SCAN": 1.18, "r²SCAN+rVV10": 1.16, "RPBE": 1.25}, {"member": "HF", "note": "The step is Si–Si + HF → Si–F + H–Si.", "HSE06": 1.91, "HISS": 2.0, "r²SCAN": 1.73, "r²SCAN+rVV10": 1.71, "RPBE": 1.79}, {"member": "H₂", "note": "The step is Si–Si + H₂ → Si–H + H–Si. In HSE06 and r²SCAN the program warned that an end may lie above its minimum, which would make the barrier from it too low. In HSE06 the path dips at least 0.09 eV under its start on that side of the top, so the barrier from that dip is higher. In r²SCAN the path dips at least 0.08 eV under its start on that side of the top, so the barrier from that dip is higher. In r²SCAN another route's start, with the reactants placed otherwise, lies 0.10 eV under this one's, so the barrier from there is that much higher.", "HSE06": 2.49, "HISS": 2.65, "r²SCAN": 2.41, "r²SCAN+rVV10": 2.4, "RPBE": 2.42}, {"member": "H₂O", "note": "The step is Si–Si + H₂O → Si–OH + H–Si. In HSE06 and r²SCAN an atom over 5 Å away moves by over 0.4 Å between the ends, so the energies may include a change in the stack itself.", "HSE06": 1.89, "HISS": 2.07, "r²SCAN": 1.81, "r²SCAN+rVV10": 1.8, "RPBE": 1.77}, {"member": "NH₃", "note": "The step is Si–Si + NH₃ → Si–NH₂ + H–Si.", "HSE06": 1.97, "HISS": 2.11, "r²SCAN": 1.91, "r²SCAN+rVV10": 1.84, "RPBE": 1.88}, {"member": "an H atom", "note": "The step is Si–Si + a free H atom → Si• + H–Si, or a bridge of H.", "HSE06": 0.09, "HISS": 0.08, "LC-ωPBE": 0.09, "r²SCAN": 0.04, "r²SCAN+rVV10": 0.04, "RPBE": 0.14}], "agreement": {"margin": 0.05, "all methods": {"on_each_member's_sign": {"agree": 6, "disagree": 0, "too_close_to_tell": 1}, "on_each_pair's_order": {"agree": 18, "disagree": 0, "too_close_to_tell": 3}}, "HISS against HSE06": {"on_each_member's_sign": {"agree": 7, "disagree": 0}, "on_each_pair's_order": {"agree": 18, "disagree": 0, "too_close_to_tell": 3}, "mean_difference": 0.127, "mean_absolute_difference_as_percent_of_the_mean_size": 7.8, "mean_absolute_difference_in_changes_between_members_as_percent_of_their_mean_size": 12.2}, "r²SCAN against HSE06": {"on_each_member's_sign": {"agree": 6, "disagree": 0, "too_close_to_tell": 1}, "on_each_pair's_order": {"agree": 19, "disagree": 0, "too_close_to_tell": 2}, "mean_difference": -0.0843, "mean_absolute_difference_as_percent_of_the_mean_size": 5.6, "mean_absolute_difference_in_changes_between_members_as_percent_of_their_mean_size": 10.4}, "r²SCAN+rVV10 against HSE06": {"on_each_member's_sign": {"agree": 5, "disagree": 0, "too_close_to_tell": 1}, "on_each_pair's_order": {"agree": 13, "disagree": 0, "too_close_to_tell": 2}, "mean_difference": -0.125, "mean_absolute_difference_as_percent_of_the_mean_size": 7.7, "mean_absolute_difference_in_changes_between_members_as_percent_of_their_mean_size": 7.9}, "RPBE against HSE06": {"on_each_member's_sign": {"agree": 6, "disagree": 0}, "on_each_pair's_order": {"agree": 14, "disagree": 0, "too_close_to_tell": 1}, "mean_difference": -0.075, "mean_absolute_difference_as_percent_of_the_mean_size": 5.7, "mean_absolute_difference_in_changes_between_members_as_percent_of_their_mean_size": 7.3}}}, {"quantity": "the reverse barrier, in eV", "methods_and_checks": [{"for": ["H that leaves"], "about": "Plane-wave PAW DFT, with waves that fade out about a cutoff of 510 eV and end at 561, the one k-point (¼, ¼, ¼) and 0.01 eV of Gaussian smearing. A learned potential proposed each route, and r²SCAN and HSE06 each relaxed its ends and its elastic band, unless a member's note says otherwise. The other hybrids are single points on HSE06's path, and the other functionals on r²SCAN's. Each member has its own lowest route, so the partner atoms can differ, as well as what the series changes. A route has a start and an end. Each is this route's own local minimum, with the reactants or the products side by side, and their lowest form can lie well under it. Against 10 measured activation energies of H₂'s reaction with dangling bonds and of the H's loss, with zero-point terms, HSE06 was 0.35 eV off on average (16% of their size). That missed our marks, but beat predicting no change between like cases. The others' mean misses were: HISS 0.36 eV (17%), r²SCAN 0.39 eV (18%). At the Si and Ge of a channel, its barriers counted from H₂ in the gas were on average 0.33 eV too low (21%), and its energies to free an H atom 0.48 eV too high (18%). Some of the measured barriers count from H₂ dissolved in the oxide, which could move that first error by 0.1 eV (6%) either way. Those are all in Si, SiGe, SiC or SiO₂, and no other material's, passivant's or step's energy was checked."}, {"for": ["HCl", "HF", "H₂", "H₂O", "NH₃", "an H atom"], "about": "Plane-wave PAW DFT, with waves that fade out about a cutoff of 510 eV and end at 561, the one k-point (¼, ¼, ¼) and 0.01 eV of Gaussian smearing. A learned potential proposed each route, and r²SCAN and HSE06 each relaxed its ends and its elastic band, unless a member's note says otherwise. The other hybrids are single points on HSE06's path, and the other functionals on r²SCAN's. Each member has its own lowest route, so the partner atoms can differ, as well as what the series changes. A route has a start and an end. Each is this route's own local minimum, with the reactants or the products side by side, and their lowest form can lie well under it. A site alone was relaxed once from the clean stack's structure, with no search for lower forms. Against 10 measured activation energies of H₂'s reaction with dangling bonds and of the H's loss, with zero-point terms, HSE06 was 0.35 eV off on average (16% of their size). That missed our marks, but beat predicting no change between like cases. The others' mean misses were: HISS 0.36 eV (17%), r²SCAN 0.39 eV (18%). At the Si and Ge of a channel, its barriers counted from H₂ in the gas were on average 0.33 eV too low (21%), and its energies to free an H atom 0.48 eV too high (18%). Some of the measured barriers count from H₂ dissolved in the oxide, which could move that first error by 0.1 eV (6%) either way. Those are all in Si, SiGe, SiC or SiO₂, and no other material's, passivant's or step's energy was checked."}], "members": [{"member": "H that leaves", "note": "The step is Si–H–Si → Si–Si + H on a nearby anion, in a cell of charge +1.", "HSE06": 1.43, "HISS": 1.55, "r²SCAN": 1.32}, {"member": "HCl", "note": "The step is Si–Si + HCl → Si–Cl + H–Si. In r²SCAN another route's start, with the reactants placed otherwise, lies 0.07 eV under this one's, so the barrier from there is that much higher.", "HSE06": 1.95, "HISS": 2.15, "r²SCAN": 1.92, "r²SCAN+rVV10": 1.93, "RPBE": 1.79}, {"member": "HF", "note": "The step is Si–Si + HF → Si–F + H–Si.", "HSE06": 2.84, "HISS": 3.1, "r²SCAN": 2.85, "r²SCAN+rVV10": 2.86, "RPBE": 2.58}, {"member": "H₂", "note": "The step is Si–Si + H₂ → Si–H + H–Si. In HSE06 and r²SCAN the program warned that an end may lie above its minimum, which would make the barrier from it too low. In HSE06 the path dips at least 0.09 eV under its start on that side of the top, so the barrier from that dip is higher. In r²SCAN the path dips at least 0.08 eV under its start on that side of the top, so the barrier from that dip is higher. In r²SCAN another route's start, with the reactants placed otherwise, lies 0.10 eV under this one's, so the barrier from there is that much higher.", "HSE06": 2.5, "HISS": 2.73, "r²SCAN": 2.51, "r²SCAN+rVV10": 2.51, "RPBE": 2.39}, {"member": "H₂O", "note": "The step is Si–Si + H₂O → Si–OH + H–Si. In HSE06 and r²SCAN an atom over 5 Å away moves by over 0.4 Å between the ends, so the energies may include a change in the stack itself.", "HSE06": 2.42, "HISS": 2.7, "r²SCAN": 2.48, "r²SCAN+rVV10": 2.45, "RPBE": 2.28}, {"member": "NH₃", "note": "The step is Si–Si + NH₃ → Si–NH₂ + H–Si.", "HSE06": 2.18, "HISS": 2.44, "r²SCAN": 2.25, "r²SCAN+rVV10": 2.22, "RPBE": 2.04}, {"member": "an H atom", "note": "The step is Si–Si + a free H atom → Si• + H–Si, or a bridge of H.", "HSE06": 0.68, "HISS": 0.65, "LC-ωPBE": 0.66, "r²SCAN": 0.75, "r²SCAN+rVV10": 0.74, "RPBE": 0.92}], "agreement": {"margin": 0.05, "all methods": {"on_each_member's_sign": {"agree": 7, "disagree": 0}, "on_each_pair's_order": {"agree": 20, "disagree": 0, "too_close_to_tell": 1}}, "HISS against HSE06": {"on_each_member's_sign": {"agree": 7, "disagree": 0}, "on_each_pair's_order": {"agree": 20, "disagree": 0, "too_close_to_tell": 1}, "mean_difference": 0.189, "mean_absolute_difference_as_percent_of_the_mean_size": 9.9, "mean_absolute_difference_in_changes_between_members_as_percent_of_their_mean_size": 14.0}, "r²SCAN against HSE06": {"on_each_member's_sign": {"agree": 7, "disagree": 0}, "on_each_pair's_order": {"agree": 20, "disagree": 0, "too_close_to_tell": 1}, "mean_difference": 0.0114, "mean_absolute_difference_as_percent_of_the_mean_size": 2.6, "mean_absolute_difference_in_changes_between_members_as_percent_of_their_mean_size": 8.7}, "r²SCAN+rVV10 against HSE06": {"on_each_member's_sign": {"agree": 6, "disagree": 0}, "on_each_pair's_order": {"agree": 15, "disagree": 0}, "mean_difference": 0.0233, "mean_absolute_difference_as_percent_of_the_mean_size": 1.4, "mean_absolute_difference_in_changes_between_members_as_percent_of_their_mean_size": 3.9}, "RPBE against HSE06": {"on_each_member's_sign": {"agree": 6, "disagree": 0}, "on_each_pair's_order": {"agree": 15, "disagree": 0}, "mean_difference": -0.095, "mean_absolute_difference_as_percent_of_the_mean_size": 8.4, "mean_absolute_difference_in_changes_between_members_as_percent_of_their_mean_size": 20.9}}}, {"quantity": "the reaction energy, in eV", "methods_and_checks": [{"for": ["H that leaves"], "about": "Plane-wave PAW DFT, with waves that fade out about a cutoff of 510 eV and end at 561, the one k-point (¼, ¼, ¼) and 0.01 eV of Gaussian smearing. A learned potential proposed each route, and r²SCAN and HSE06 each relaxed its ends and its elastic band, unless a member's note says otherwise. The other hybrids are single points on HSE06's path, and the other functionals on r²SCAN's. Each member has its own lowest route, so the partner atoms can differ, as well as what the series changes. A route has a start and an end. Each is this route's own local minimum, with the reactants or the products side by side, and their lowest form can lie well under it. Against 10 measured activation energies of H₂'s reaction with dangling bonds and of the H's loss, with zero-point terms, HSE06 was 0.35 eV off on average (16% of their size). That missed our marks, but beat predicting no change between like cases. The others' mean misses were: HISS 0.36 eV (17%), r²SCAN 0.39 eV (18%). At the Si and Ge of a channel, its barriers counted from H₂ in the gas were on average 0.33 eV too low (21%), and its energies to free an H atom 0.48 eV too high (18%). Some of the measured barriers count from H₂ dissolved in the oxide, which could move that first error by 0.1 eV (6%) either way. Those are all in Si, SiGe, SiC or SiO₂, and no other material's, passivant's or step's energy was checked."}, {"for": ["HCl", "HF", "H₂", "H₂O", "NH₃", "an H atom"], "about": "Plane-wave PAW DFT, with waves that fade out about a cutoff of 510 eV and end at 561, the one k-point (¼, ¼, ¼) and 0.01 eV of Gaussian smearing. A learned potential proposed each route, and r²SCAN and HSE06 each relaxed its ends and its elastic band, unless a member's note says otherwise. The other hybrids are single points on HSE06's path, and the other functionals on r²SCAN's. Each member has its own lowest route, so the partner atoms can differ, as well as what the series changes. A route has a start and an end. Each is this route's own local minimum, with the reactants or the products side by side, and their lowest form can lie well under it. A site alone was relaxed once from the clean stack's structure, with no search for lower forms. Against 10 measured activation energies of H₂'s reaction with dangling bonds and of the H's loss, with zero-point terms, HSE06 was 0.35 eV off on average (16% of their size). That missed our marks, but beat predicting no change between like cases. The others' mean misses were: HISS 0.36 eV (17%), r²SCAN 0.39 eV (18%). At the Si and Ge of a channel, its barriers counted from H₂ in the gas were on average 0.33 eV too low (21%), and its energies to free an H atom 0.48 eV too high (18%). Some of the measured barriers count from H₂ dissolved in the oxide, which could move that first error by 0.1 eV (6%) either way. Those are all in Si, SiGe, SiC or SiO₂, and no other material's, passivant's or step's energy was checked."}], "members": [{"member": "H that leaves", "note": "The step is Si–H–Si → Si–Si + H on a nearby anion, in a cell of charge +1.", "HSE06": 0.57, "HISS": 0.71, "r²SCAN": 0.71}, {"member": "HCl", "note": "The step is Si–Si + HCl → Si–Cl + H–Si. In r²SCAN another route's start, with the reactants placed otherwise, lies 0.07 eV under this one's, so the barrier from there is that much higher.", "HSE06": -0.6, "HISS": -0.72, "r²SCAN": -0.73, "r²SCAN+rVV10": -0.77, "RPBE": -0.54}, {"member": "HF", "note": "The step is Si–Si + HF → Si–F + H–Si.", "HSE06": -0.93, "HISS": -1.1, "r²SCAN": -1.12, "r²SCAN+rVV10": -1.15, "RPBE": -0.79}, {"member": "H₂", "note": "The step is Si–Si + H₂ → Si–H + H–Si. In HSE06 and r²SCAN the program warned that an end may lie above its minimum, which would make the barrier from it too low. In HSE06 the path dips at least 0.09 eV under its start on that side of the top, so the barrier from that dip is higher. In r²SCAN the path dips at least 0.08 eV under its start on that side of the top, so the barrier from that dip is higher. In r²SCAN another route's start, with the reactants placed otherwise, lies 0.10 eV under this one's, so the barrier from there is that much higher.", "HSE06": -0.02, "HISS": -0.09, "r²SCAN": -0.1, "r²SCAN+rVV10": -0.11, "RPBE": 0.03}, {"member": "H₂O", "note": "The step is Si–Si + H₂O → Si–OH + H–Si. In HSE06 and r²SCAN an atom over 5 Å away moves by over 0.4 Å between the ends, so the energies may include a change in the stack itself.", "HSE06": -0.53, "HISS": -0.63, "r²SCAN": -0.66, "r²SCAN+rVV10": -0.66, "RPBE": -0.51}, {"member": "NH₃", "note": "The step is Si–Si + NH₃ → Si–NH₂ + H–Si.", "HSE06": -0.21, "HISS": -0.33, "r²SCAN": -0.34, "r²SCAN+rVV10": -0.38, "RPBE": -0.16}, {"member": "an H atom", "note": "The step is Si–Si + a free H atom → Si• + H–Si, or a bridge of H.", "HSE06": -0.6, "HISS": -0.57, "LC-ωPBE": -0.57, "r²SCAN": -0.71, "r²SCAN+rVV10": -0.69, "RPBE": -0.78}], "agreement": {"margin": 0.05, "all methods": {"on_each_member's_sign": {"agree": 6, "disagree": 0, "too_close_to_tell": 1}, "on_each_pair's_order": {"agree": 17, "disagree": 2, "too_close_to_tell": 2}}, "HISS against HSE06": {"on_each_member's_sign": {"agree": 6, "disagree": 0, "too_close_to_tell": 1}, "on_each_pair's_order": {"agree": 19, "disagree": 1, "too_close_to_tell": 1}, "mean_difference": -0.0586, "mean_absolute_difference_as_percent_of_the_mean_size": 21.7, "mean_absolute_difference_in_changes_between_members_as_percent_of_their_mean_size": 21.2}, "r²SCAN against HSE06": {"on_each_member's_sign": {"agree": 6, "disagree": 0, "too_close_to_tell": 1}, "on_each_pair's_order": {"agree": 19, "disagree": 0, "too_close_to_tell": 2}, "mean_difference": -0.09, "mean_absolute_difference_as_percent_of_the_mean_size": 26.3, "mean_absolute_difference_in_changes_between_members_as_percent_of_their_mean_size": 18.3}, "r²SCAN+rVV10 against HSE06": {"on_each_member's_sign": {"agree": 5, "disagree": 0, "too_close_to_tell": 1}, "on_each_pair's_order": {"agree": 13, "disagree": 0, "too_close_to_tell": 2}, "mean_difference": -0.145, "mean_absolute_difference_as_percent_of_the_mean_size": 30.1, "mean_absolute_difference_in_changes_between_members_as_percent_of_their_mean_size": 16.1}, "RPBE against HSE06": {"on_each_member's_sign": {"agree": 5, "disagree": 0, "too_close_to_tell": 1}, "on_each_pair's_order": {"agree": 12, "disagree": 0, "too_close_to_tell": 3}, "mean_difference": 0.0233, "mean_absolute_difference_as_percent_of_the_mean_size": 17.3, "mean_absolute_difference_in_changes_between_members_as_percent_of_their_mean_size": 29.7}}}, {"quantity": "the top's height over the separated reactants, with the site neutral, any molecule in the gas and any carrier at the band edge of monoclinic HfO₂, in eV", "methods_and_checks": ["Plane-wave PAW DFT, with waves that fade out about a cutoff of 510 eV and end at 561, the one k-point (¼, ¼, ¼) and 0.01 eV of Gaussian smearing. A learned potential proposed each route, and r²SCAN and HSE06 each relaxed its ends and its elastic band, unless a member's note says otherwise. The other hybrids are single points on HSE06's path, and the other functionals on r²SCAN's. Each member has its own lowest route, so the partner atoms can differ, as well as what the series changes. A route has a start and an end. Each is this route's own local minimum, with the reactants or the products side by side, and their lowest form can lie well under it. A site alone was relaxed once from the clean stack's structure, with no search for lower forms. Against 10 measured activation energies of H₂'s reaction with dangling bonds and of the H's loss, with zero-point terms, HSE06 was 0.35 eV off on average (16% of their size). That missed our marks, but beat predicting no change between like cases. The others' mean misses were: HISS 0.36 eV (17%), r²SCAN 0.39 eV (18%). At the Si and Ge of a channel, its barriers counted from H₂ in the gas were on average 0.33 eV too low (21%), and its energies to free an H atom 0.48 eV too high (18%). Some of the measured barriers count from H₂ dissolved in the oxide, which could move that first error by 0.1 eV (6%) either way. Those are all in Si, SiGe, SiC or SiO₂, and no other material's, passivant's or step's energy was checked."], "members": [{"member": "HCl", "note": "The step is Si–Si + HCl → Si–Cl + H–Si. In r²SCAN another route's start, with the reactants placed otherwise, lies 0.07 eV under this one's, so the barrier from there is that much higher.", "HSE06": 1.84, "HISS": 1.85, "r²SCAN": 1.41, "r²SCAN+rVV10": 1.11, "RPBE": 2.26}, {"member": "HF", "note": "The step is Si–Si + HF → Si–F + H–Si.", "HSE06": 1.8, "HISS": 1.85, "r²SCAN": 1.44, "r²SCAN+rVV10": 1.28, "RPBE": 1.93}, {"member": "H₂", "note": "The step is Si–Si + H₂ → Si–H + H–Si. In HSE06 and r²SCAN the program warned that an end may lie above its minimum, which would make the barrier from it too low. In HSE06 the path dips at least 0.09 eV under its start on that side of the top, so the barrier from that dip is higher. In r²SCAN the path dips at least 0.08 eV under its start on that side of the top, so the barrier from that dip is higher. In r²SCAN another route's start, with the reactants placed otherwise, lies 0.10 eV under this one's, so the barrier from there is that much higher.", "HSE06": 2.64, "HISS": 2.76, "r²SCAN": 2.52, "r²SCAN+rVV10": 2.42, "RPBE": 2.8}, {"member": "H₂O", "note": "The step is Si–Si + H₂O → Si–OH + H–Si. In HSE06 and r²SCAN an atom over 5 Å away moves by over 0.4 Å between the ends, so the energies may include a change in the stack itself.", "HSE06": 1.88, "HISS": 1.99, "r²SCAN": 1.58, "r²SCAN+rVV10": 1.37, "RPBE": 2.12}, {"member": "NH₃", "note": "The step is Si–Si + NH₃ → Si–NH₂ + H–Si.", "HSE06": 2.23, "HISS": 2.3, "r²SCAN": 1.92, "r²SCAN+rVV10": 1.63, "RPBE": 2.6}, {"member": "an H atom", "note": "The step is Si–Si + a free H atom → Si• + H–Si, or a bridge of H.", "HSE06": 0.14, "HISS": 0.12, "LC-ωPBE": 0.15, "r²SCAN": -0.02, "r²SCAN+rVV10": -0.09, "RPBE": 0.28}], "agreement": {"margin": 0.05, "all methods": {"on_each_member's_sign": {"agree": 5, "disagree": 1}, "on_each_pair's_order": {"agree": 13, "disagree": 2}}, "HISS against HSE06": {"on_each_member's_sign": {"agree": 6, "disagree": 0}, "on_each_pair's_order": {"agree": 13, "disagree": 0, "too_close_to_tell": 2}, "mean_difference": 0.0567, "mean_absolute_difference_as_percent_of_the_mean_size": 3.6, "mean_absolute_difference_in_changes_between_members_as_percent_of_their_mean_size": 7.4}, "r²SCAN against HSE06": {"on_each_member's_sign": {"agree": 5, "disagree": 0, "too_close_to_tell": 1}, "on_each_pair's_order": {"agree": 13, "disagree": 0, "too_close_to_tell": 2}, "mean_difference": -0.28, "mean_absolute_difference_as_percent_of_the_mean_size": 16.0, "mean_absolute_difference_in_changes_between_members_as_percent_of_their_mean_size": 15.6}, "r²SCAN+rVV10 against HSE06": {"on_each_member's_sign": {"agree": 5, "disagree": 1}, "on_each_pair's_order": {"agree": 13, "disagree": 0, "too_close_to_tell": 2}, "mean_difference": -0.468, "mean_absolute_difference_as_percent_of_the_mean_size": 26.7, "mean_absolute_difference_in_changes_between_members_as_percent_of_their_mean_size": 26.5}, "RPBE against HSE06": {"on_each_member's_sign": {"agree": 6, "disagree": 0}, "on_each_pair's_order": {"agree": 13, "disagree": 0, "too_close_to_tell": 2}, "mean_difference": 0.243, "mean_absolute_difference_as_percent_of_the_mean_size": 13.9, "mean_absolute_difference_in_changes_between_members_as_percent_of_their_mean_size": 16.1}}}]}